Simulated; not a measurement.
{"material": "amorphous Hf₇₈Zr₁₇Al₅ oxynitride with 37% N", "family": "amorphous high-κ oxides", "design": {"base": "Hf", "second": "Al", "second_percent": 5, "third": "Zr", "third_percent": 17, "fourth": null, "fourth_percent": 0, "nitrogen": 37}, "nominal_atomic_percent": {"Al": 1.88, "Hf": 29.25, "N": 23.12, "O": 39.38, "Zr": 6.38}, "method": "One cell of this glass, which learned potentials quenched from the melt and DFT then relaxed. One cell's values scatter about the glass's. Springs kept the hot anions from pairing. So fast a quench leaves more disorder than a real glass has, and the composition may really crystallise or unmix. VASP then calculated the cells in r²SCAN+rVV10 at one k-point, without spin. A cell counts as relaxed if no force is over 0.15 eV/Å. A learned potential proposes how the ions follow a strain or a field, and directions in which it slides are pinned. That can leave one cell's modulus a fifth too high. The moduli are Voigt's averages, an upper bound. Neighbours are counted within 1.32 times the cation's usual distance to its three nearest anions, and their means are over the cations. The mean bond length averages each kind of bond's median. The formation energy is from the elements' crystals and molecules, whose runs had their own cutoff and k-meshes, with no correction. The electrons' responses are plain r²SCAN's. The spectrum is of independent electrons on a finer mesh, with the empty bands raised by HSE06's shift. Tauc's line is fitted where α is 30,000 to 200,000 per cm, and no gap is given where it ends well below the cells' lowest transitions. The index is at 633 nm, from ε∞ in a finite field, with that spectrum's dispersion.", "check_against_measurements": {"summary": "Against measurements on dense films and bulk glasses of oxides and oxynitrides, this method's mean error, and its root-mean-square error in a change, were: density 1% low and 5% (45 cases); Young's modulus 18% low and 21% (29 cases); index 1% high and 3% (34 cases); dielectric constant κ 3% low and 37% (76 cases); Tauc gap 13% low and 23% (31 cases, and 1 with no value). Over amorphous materials of all sorts, they were 1% high and 2% for 50 bond lengths, and 1% high and 13% for 53 coordination numbers. No formation energy or thermal conductivity was compared.", "properties": {"density": {"bar": "met", "least_change_taken_as_resolved": "12%"}, "Young's modulus": {"bar": "missed, with an error in a change of 21% (23% among films), against a bar of 11% and 64% for predicting no change", "least_change_taken_as_resolved": "26%"}, "refractive index": {"bar": "missed, with an error in a change of 4.1% among films, against a bar of 3.5% and 19% for predicting no change", "least_change_taken_as_resolved": "7%"}, "dielectric constant κ": {"bar": "missed, with an error in a change of 37% (45% among films), against a bar of 15% and 90% for predicting no change", "least_change_taken_as_resolved": "57%"}, "Tauc gap": {"bar": "missed, with an error in a change of 23%, against a bar of 9% and 39% for predicting no change", "least_change_taken_as_resolved": "26%"}, "mean bond length": {"bar": "missed, with an error in a change of 2.7% among films, against a bar of 2% and 22% for predicting no change", "least_change_taken_as_resolved": "4%"}, "mean coordination number": {"bar": "missed, with an error in a change of 13% (15% among films), against a bar of 10% and 69% for predicting no change", "least_change_taken_as_resolved": "17%"}}}, "atoms_in_the_cell": {"Al": 1, "Hf": 29, "N": 23, "O": 39, "Zr": 7}, "density_g_per_cm3": 9.167, "youngs_modulus_gpa": 168.045, "mean_coordination": 6.081, "mean_bond_length_angstrom": 2.127, "formation_energy_ev_per_atom": -2.941, "static_dielectric_constant": 24.54, "refractive_index": 2.415, "tauc_gap_ev": 3.524, "bulk_modulus_gpa": 123.008, "shear_modulus_gpa": 66.039, "electronic_dielectric_constant": 5.519, "hse06_gap_between_levels_at_gamma_ev": 3.534, "failures": [], "structure_from_the_learned_potential": {"cubic_cell_side_angstrom": 10.729, "positions_angstrom": {"Al": [[8.782, 9.685, 4.912]], "Hf": [[2.321, 6.313, 7.26], [7.981, 7.428, 10.553], [4.189, 0.353, 1.015], [5.357, 6.772, 8.041], [9.993, 8.032, 7.666], [2.083, 8.986, 9.144], [4.181, 3.195, 3.025], [7.115, 9.514, 7.948], [1.575, 0.54, 6.91], [9.31, 2.59, 3.143], [7.276, 4.327, 8.591], [8.97, 1.801, 6.215], [4.889, 8.171, 0.105], [4.178, 6.328, 4.407], [7.438, 7.025, 5.675], [10.544, 3.715, 8.193], [4.878, 1.604, 8.585], [9.858, 0.318, 9.074], [6.475, 3.784, 5.607], [6.817, 5.391, 2.689], [7.289, 1.876, 0.257], [6.845, 8.639, 2.655], [9.846, 4.969, 5.44], [1.514, 7.987, 4.644], [2.901, 3.345, 5.993], [5.877, 0.914, 4.221], [4.227, 9.265, 6.466], [1.45, 5.291, 2.808], [9.849, 7.365, 2.674]], "N": [[2.725, 7.034, 3.117], [6.072, 7.1, 3.864], [0.472, 9.035, 2.966], [5.408, 9.513, 1.605], [8.662, 8.661, 1.455], [5.984, 8.222, 6.682], [7.524, 2.091, 4.843], [10.688, 3.826, 2.113], [6.613, 5.505, 6.923], [8.81, 3.715, 7.123], [3.274, 7.563, 5.691], [8.51, 8.908, 6.536], [3.54, 7.689, 8.366], [3.315, 9.601, 10.652], [1.063, 4.525, 6.848], [8.605, 5.675, 9.654], [8.017, 5.041, 4.433], [7.901, 3.229, 1.709], [10.599, 1.13, 2.43], [6.362, 8.136, 9.389], [0.216, 6.23, 4.131], [4.63, 2.471, 4.925], [0.437, 9.852, 8.051]], "O": [[5.551, 0.023, 7.549], [6.384, 7.009, 1.166], [5.181, 4.405, 1.63], [7.432, 10.242, 3.855], [0.92, 7.072, 8.962], [8.646, 8.043, 4.134], [3.043, 10.311, 7.863], [2.783, 4.386, 4.047], [0.736, 9.114, 0.162], [8.639, 0.396, 0.105], [5.997, 2.878, 7.446], [0.422, 1.093, 10.479], [3.075, 2.09, 7.558], [8.622, 5.979, 1.715], [0.032, 1.765, 7.737], [8.616, 2.921, 9.798], [2.821, 10.22, 2.505], [3.612, 2.185, 10.441], [9.227, 6.42, 6.678], [2.506, 4.351, 1.105], [2.592, 1.946, 2.401], [8.284, 0.643, 7.838], [0.62, 6.577, 1.31], [5.39, 1.595, 2.351], [3.208, 6.971, 0.414], [0.405, 4.075, 10.166], [1.766, 1.782, 5.229], [8.91, 8.92, 9.25], [4.709, 10.218, 4.843], [0.854, 7.538, 6.481], [1.851, 9.939, 5.363], [5.416, 4.63, 4.039], [6.01, 3.053, 9.873], [9.943, 0.266, 5.17], [2.96, 4.966, 9.129], [5.64, 5.438, 9.548], [5.727, 0.631, 10.283], [10.153, 3.009, 4.902], [3.852, 5.15, 6.4]], "Zr": [[4.327, 4.172, 10.526], [10.122, 10.167, 1.263], [1.424, 0.434, 3.671], [1.668, 5.822, 10.375], [9.258, 4.403, 0.521], [1.178, 2.508, 1.001], [2.174, 8.5, 1.603]]}}, "structure_relaxed_by_dft": {"cubic_cell_side_angstrom": 10.713, "positions_angstrom": {"Al": [[8.823, 9.665, 4.888]], "Hf": [[2.309, 6.319, 7.261], [7.971, 7.401, 10.525], [4.149, 0.361, 1.032], [5.335, 6.733, 7.992], [9.969, 7.999, 7.679], [2.087, 8.988, 9.137], [4.194, 3.182, 3.028], [7.09, 9.505, 7.935], [1.544, 0.549, 6.91], [9.268, 2.612, 3.161], [7.247, 4.304, 8.575], [8.983, 1.788, 6.222], [4.889, 8.156, 0.083], [4.194, 6.321, 4.394], [7.436, 7.043, 5.658], [10.49, 3.745, 8.198], [4.851, 1.59, 8.556], [9.813, 0.312, 9.079], [6.488, 3.759, 5.591], [6.805, 5.358, 2.65], [7.22, 1.872, 0.283], [6.836, 8.635, 2.644], [9.841, 4.97, 5.415], [1.529, 7.993, 4.651], [2.889, 3.352, 6.008], [5.898, 0.892, 4.193], [4.203, 9.261, 6.452], [1.464, 5.269, 2.814], [9.833, 7.329, 2.667]], "N": [[2.729, 7.017, 3.112], [6.085, 7.08, 3.852], [0.459, 9.031, 2.975], [5.411, 9.512, 1.57], [8.657, 8.632, 1.449], [5.972, 8.204, 6.672], [7.544, 2.07, 4.827], [10.653, 3.832, 2.112], [6.604, 5.49, 6.894], [8.773, 3.699, 7.099], [3.269, 7.534, 5.695], [8.498, 8.898, 6.522], [3.536, 7.707, 8.355], [3.298, 9.595, 10.663], [1.058, 4.523, 6.851], [8.657, 5.666, 9.594], [8.04, 5.002, 4.378], [7.859, 3.264, 1.719], [10.584, 1.155, 2.434], [6.362, 8.1, 9.356], [0.234, 6.236, 4.125], [4.653, 2.442, 4.914], [0.419, 9.846, 8.038]], "O": [[5.532, 0.026, 7.497], [6.363, 7.015, 1.162], [5.159, 4.404, 1.615], [7.502, 10.257, 3.799], [0.915, 7.058, 8.946], [8.633, 8.023, 4.124], [3.031, 10.321, 7.864], [2.804, 4.372, 4.055], [0.721, 9.088, 0.172], [8.587, 0.413, 0.143], [5.985, 2.863, 7.43], [0.404, 1.07, 10.482], [3.06, 2.107, 7.569], [8.59, 5.987, 1.666], [0.012, 1.781, 7.756], [8.553, 2.921, 9.794], [2.824, 10.202, 2.527], [3.575, 2.178, 10.46], [9.206, 6.407, 6.66], [2.494, 4.36, 1.11], [2.601, 1.941, 2.411], [8.253, 0.65, 7.833], [0.621, 6.564, 1.33], [5.431, 1.602, 2.321], [3.167, 6.983, 0.388], [0.41, 4.033, 10.162], [1.767, 1.799, 5.236], [8.886, 8.915, 9.246], [4.789, 10.116, 4.789], [0.835, 7.54, 6.476], [1.927, 9.932, 5.373], [5.43, 4.612, 4.022], [5.966, 3.048, 9.848], [10.015, 0.245, 5.189], [2.954, 4.993, 9.108], [5.646, 5.446, 9.551], [5.688, 0.62, 10.233], [10.152, 2.999, 4.911], [3.85, 5.15, 6.42]], "Zr": [[4.302, 4.171, 10.498], [10.095, 10.154, 1.273], [1.412, 0.454, 3.688], [1.635, 5.807, 10.375], [9.239, 4.388, 0.517], [1.174, 2.488, 1.009], [2.17, 8.498, 1.605]]}}, "run_times": ["melt and quench on the learned potential PET-MAD-S 1.6 (with VASP's single points, to correct its pressure), 6 runs (96 to 101 atoms): 5,784 to 6,313 s each on 4 vCPUs (AMD EPYC).", "r²SCAN+rVV10 relaxation in VASP, 6 runs (96 to 101 atoms): 322 to 979 s each on 16 vCPUs (AMD EPYC, Intel Xeon).", "r²SCAN response to a field in VASP, 4 runs (96 to 101 atoms): 1,564 to 2,293 s each on 16 vCPUs (AMD EPYC).", "r²SCAN+rVV10 force constants in VASP, 4 runs (96 to 101 atoms): 599 to 1,099 s each on 16 vCPUs (AMD EPYC).", "r²SCAN+rVV10 elastic constants in VASP, 6 runs (96 to 101 atoms): 812 to 1,261 s each on 16 vCPUs (AMD EPYC, Intel Xeon).", "HSE06 levels in VASP, 4 runs (96 to 101 atoms): 197 to 337 s each on 16 vCPUs (AMD EPYC, Intel Xeon).", "r²SCAN optical spectrum in VASP, 4 runs (96 to 101 atoms): 424 to 893 s each on 16 vCPUs (AMD EPYC, Intel Xeon)."]}